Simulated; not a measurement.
{"formula": "Cu9SbAs2S12", "space_group": "I-42m", "property": "relaxed structure and formation energy", "method": {"name": "r²SCAN", "program": "dft", "known_error": "On compounds other than oxides and halides in our tests, it missed measured formation enthalpies by 0.06 eV per atom and volumes by 1.6% on average. Its competing phases and elements may have used any of our builds. Put on one zero, their energies agreed within 0.13 meV per atom in nine of ten, but about one magnetic run in fifty ended in another state."}, "notes": ["A learned potential took the relaxation's first steps, and DFT finished it. No distortion of lower symmetry was looked for, except any that an order of spins or orbitals brings, so the crystal may be unstable against one.", "The values with spin–orbit coupling rest on a further run, with no atom moved. All the others leave it out.", "The hull is built from a list of measured and predicted phases of these elements, in the same method. Most of those were relaxed by a learned potential and then loosely by DFT, which in a few left the potential's cell as it was.", "In our tests the cohesive energies of 22 transition metals missed by 0.4 eV per atom on average, and a compound carries its elements' errors in proportion.", "A label such as Cu1 counts that element's sites, in the structure's order.", "Our list of phases has no other structure of this formula, so none was compared.", "The relaxed crystal is itself among the listed phases, one from the Materials Project.", "r²SCAN puts Cu's and Ag's filled d levels too high, so such a compound's gap is typically 0.6 to 1.1 eV too narrow, and can close."], "caution": "Some of these results are doubtful; see the notes after them.", "values": {"formation_energy_eV_per_atom": -0.292, "energy_above_hull_meV_per_atom": 22, "cohesive_energy_eV_per_atom": 3.57, "band_gap_eV": 0.0, "states_at_fermi_level_per_eV_per_atom": 0.06, "unenhanced_sommerfeld_coefficient_mJ_per_K2_per_mol_of_atoms": 0.15, "density_g_per_cm3": 4.59, "volume_Å3_per_atom": 18.53, "magnetic_order": "none", "formation_energy_with_spin_orbit_eV_per_atom": -0.291, "band_gap_with_spin_orbit_eV": 0.0, "states_at_fermi_level_with_spin_orbit_per_eV_per_atom": 0.06, "dimensions_of_bonding": 3, "is_polar": false, "nearest_neighbours_Å": {"As–S": 2.27, "Cu–S": 2.27, "Sb–S": 2.42}, "neighbours": {"Cu1, Cu2 and Cu4": "4 S at 2.27 to 2.30 Å [CuS₄ tetrahedron, angles 103 to 113°]", "Cu3": "4 S at 2.30 Å [CuS₄ tetrahedron]", "Sb": "4 S at 2.42 Å [SbS₄ tetrahedron]", "As": "4 S at 2.27 Å [AsS₄ tetrahedron]", "S1": "3 Cu (2 at 2.28 and 1 at 2.30 Å) and 1 Sb at 2.42 Å", "S2 and S3": "1 As at 2.27 Å and 3 Cu at 2.27 to 2.30 Å"}, "shortest_distances_of_other_pairs_Å": {"Cu–Cu": 3.7, "Cu–Sb": 3.74}, "lowest_mixture_of_other_formulas": [{"formula": "Cu9As4S12", "space_group": "R3", "share_of_atoms": 0.521, "formation_energy_eV_per_atom": -0.323, "structure_is_by_analogy": true}, {"formula": "Cu9Sb4S12", "space_group": "R3", "share_of_atoms": 0.26, "formation_energy_eV_per_atom": -0.347, "structure_is_by_analogy": true}, {"formula": "CuS", "space_group": "R-3m", "share_of_atoms": 0.188, "formation_energy_eV_per_atom": -0.293, "structure_is_from": "our own calculations"}, {"formula": "S", "share_of_atoms": 0.031}], "energy_above_that_mixture_meV_per_atom": 22}, "structure": {"cell": {"a": 5.295, "c": 31.734}, "sites": [["Cu", "2a", 0, 0, 0], ["Cu", "4d", 0, 0.5, 0.25], ["Cu", "4e", 0, 0, 0.3316], ["Cu", "8h", 0, 0.5, 0.0864], ["Sb", "2b", 0, 0, 0.5], ["As", "4e", 0, 0, 0.1679], ["S", "8i", 0.2394, 0.2394, 0.0452], ["S", "8i", 0.2461, 0.2461, 0.2094], ["S", "8i", 0.2514, 0.2514, 0.3732]], "relaxed_in": "r²SCAN", "before_relaxation": {"source": "a calculated one from the Materials Project", "space_group": "I-42m", "cell": {"a": 5.346, "c": 32.047}, "sites": [["Cu", "2a", 0, 0, 0], ["Cu", "4d", 0, 0.5, 0.25], ["Cu", "4e", 0, 0, 0.3327], ["Cu", "8h", 0, 0.5, 0.0855], ["Sb", "2b", 0, 0, 0.5], ["As", "4e", 0, 0, 0.1673], ["S", "8i", 0.2372, 0.2372, 0.0451], ["S", "8i", 0.2487, 0.2487, 0.2092], ["S", "8i", 0.249, 0.249, 0.3743]]}}, "notes_on_the_results": {"notes": ["The states at the Fermi level are averaged over about 0.1 eV. Its bands overlap so little that this average may be what gives it most of them, so they and the Sommerfeld coefficient are only rough.", "Through its 4 S, Cu1 shares corners with 8 Cu (Cu–S–Cu 113°) and 4 Sb. Through their 4 S, Cu2 and Cu3 each share corners with 8 Cu (Cu–S–Cu 108 to 111°) and 4 As. Through its 4 S, Cu4 shares corners with 8 Cu (Cu–S–Cu 109 to 113°), 2 Sb and 2 As. Through its 4 S, Sb shares corners with 12 Cu. Through its 4 S, As shares corners with 12 Cu.", "The formation energy is relative to fcc Cu, rhombohedral Sb, black As (not its usual form) and orthorhombic S₈.", "The CuS in the mixture lies 8 meV per atom below a measured form, which is in space group P6_3/mmc (COD 9009723).", "No lower state came from starting with parallel spins.", "It has no gap, as the valence and conduction bands overlap, by at least 0.08 eV.", "With spin–orbit coupling it has no gap, as the valence and conduction bands overlap by at least 0.07 eV. Without it there is none, as they overlap by at least 0.08 eV. The two overlaps come from different k-points, so a change in them needn't all be the coupling's."]}, "run_times": {"relaxation_and_ground_state": ["The learned potential PET-MAD, first guess at the structure, which DFT may not use (24 atoms): 15 s on 4 vCPUs (Intel Xeon).", "r²SCAN single point, 2 runs (24 atoms): 33 s (25 k-points, spin-polarised) and 36 s (100 k-points, light settings) on 4 vCPUs (AMD EPYC).", "r²SCAN single point, 3 runs (24 atoms): from 22 s to 26 s (both of those: 100 k-points, spin-polarised, light settings) on 16 vCPUs (AMD EPYC), summing to 74 s.", "r²SCAN relaxation (24 atoms, 100 k-points, 4 steps): 19 s on 16 vCPUs (AMD EPYC).", "r²SCAN single point with band energies, 3 runs (24 atoms, 128 k-points): from 21 s (bands at 14 k-points) to 90 s (bands at 198 k-points) on 16 vCPUs (AMD EPYC), summing to 2.6 min.", "r²SCAN single point with density of states (24 atoms, 49 k-points, 392-point k-mesh for the density of states): 27 s on 16 vCPUs (AMD EPYC).", "r²SCAN+SOC single point with density of states (24 atoms, 49 k-points, 392-point k-mesh for the density of states): 7.5 min on 16 vCPUs (AMD EPYC).", "r²SCAN+SOC single point with band energies (24 atoms, 49 k-points, bands at 9 k-points): 28 s on 16 vCPUs (AMD EPYC).", "Together these used 3.5 vCPU-hours."]}}